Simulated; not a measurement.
{"formula": "CsHgAl2Cl8", "space_group": "R-3", "property": "relaxed structure and formation energy", "method": {"name": "r²SCAN+rVV10", "program": "dft"}, "notes": ["A learned potential took the relaxation's first steps, and DFT finished it. No distortion of lower symmetry was looked for, except any that an order of spins or orbitals brings, so the crystal may be unstable against one.", "The values with spin–orbit coupling rest on a further run, with no atom moved and the spins started along c. All the others leave it out.", "The hull is built from a list of measured and predicted phases of these elements, in the same method. Most of those were relaxed by a learned potential and then loosely by DFT, which in a few left the potential's cell as it was.", "A label such as Cl1 counts that element's sites, in the structure's order.", "The formation energy is relative to bcc Cs, solid Hg, fcc Al and Cl₂ molecules.", "Our list of phases has no other structure of this formula, so none was compared.", "r²SCAN+rVV10 can choose the wrong magnetic order, or give one to a crystal that really has none."], "caution": "Some of these results are doubtful; see the notes after them.", "values": {"formation_energy_eV_per_atom": -1.733, "energy_above_hull_meV_per_atom": 81, "cohesive_energy_eV_per_atom": 3.36, "band_gap_eV": 0.57, "gap_is_direct": false, "least_direct_gap_eV": 2.72, "density_g_per_cm3": 3.24, "volume_Å3_per_atom": 28.63, "magnetic_order": "ferromagnetic", "kind_of_order_is_decided_in_this_method": false, "net_moment_μB_per_formula_unit": 1.0, "formation_energy_with_spin_orbit_eV_per_atom": -1.726, "band_gap_with_spin_orbit_eV": 0.57, "dimensions_of_bonding": 3, "is_polar": false, "nearest_neighbours_Å": {"Al–Cl": 2.15, "Hg–Cl": 3.0, "Cs–Cl": 3.59}, "neighbours": {"Cs": "12 Cl (6 at 3.59 and 6 at 3.78 Å) [CsCl₁₂ cuboctahedron]", "Hg": "6 Cl at 3.00 Å [HgCl₆ octahedron]", "Al": "4 Cl at 2.15 Å [AlCl₄ tetrahedron]", "Cl1": "1 Al at 2.15 Å and 3 Cs at 3.78 Å", "Cl2": "1 Al at 2.15 Å, 1 Hg at 3.00 Å (Al–Cl–Hg 120°) and 1 Cs at 3.59 Å"}, "lowest_mixture_of_other_formulas": [{"formula": "CsAlCl4", "space_group": "Pnma", "share_of_atoms": 0.5, "formation_energy_eV_per_atom": -2.144, "structure_is_from": "the Materials Project"}, {"formula": "AlCl3", "space_group": "C2/m", "share_of_atoms": 0.333, "formation_energy_eV_per_atom": -1.856, "structure_is_from": "the Materials Project"}, {"formula": "HgCl", "space_group": "I4/mmm", "share_of_atoms": 0.167, "formation_energy_eV_per_atom": -0.738, "structure_is_from": "the Materials Project"}], "energy_above_that_mixture_meV_per_atom": 81}, "structure": {"cell": {"a": 6.552, "c": 27.726}, "sites": [["Cs", "3a", 0, 0, 0], ["Hg", "3b", 0, 0, 0.5], ["Al", "6c", 0, 0, 0.253], ["Cl", "6c", 0, 0, 0.3303], ["Cl", "18f", 0.004, 0.3798, 0.4388]], "relaxed_in": "r²SCAN+rVV10", "before_relaxation": {"source": "a calculated one from the Alexandria database", "space_group": "R-3", "cell": {"a": 6.768, "c": 29.76}, "sites": [["Cs", "3a", 0, 0, 0], ["Hg", "3b", 0, 0, 0.5], ["Al", "6c", 0, 0, 0.251], ["Cl", "6c", 0, 0, 0.3236], ["Cl", "18f", 0.0158, 0.3796, 0.4385]]}}, "notes_on_the_results": {"notes": ["Another state ties with parallel spins, which are shown by convention.", "The lowest orders that were compared lie within 1 meV per magnetic atom of each other, so in this method the crystal would order only below about 10 K, if at all, unless other pairs of spins couple more strongly.", "Through its 6 Cl, Hg shares corners with 6 Al. Through its 4 Cl, Al shares corners with 3 Hg. That count leaves out Cs.", "The magnetic order is undecided, since the lowest states are too close to rank with confidence.", "The gap depends on the order: in r²SCAN+rVV10 and on the same k-points, another state, with opposed spins and no net moment, has a gap that is 0.06 eV wider.", "The band gap runs from the top of the valence bands at a point near k = (0.17, 0.08, 1.33) in the majority spin to the bottom of the conduction bands at Γ in the other. The least direct gap within one spin lies at Γ. Here k is in the reciprocal axes of the conventional cell.", "At its size, the gap in r²SCAN+rVV10 is typically 20 to 40% too narrow, by our tests, and can be under half the real one."], "on_the_method": {"known_error": "On compounds with a large volume per atom in our tests, it missed measured formation enthalpies by 0.06 eV per atom and volumes by 1.7% on average. Its competing phases and elements may have used any of our builds. Put on one zero, their energies agreed within 0.13 meV per atom in nine of ten, but about one magnetic run in fifty ended in another state."}}, "run_times": {"relaxation_and_ground_state": ["The learned potential PET-MAD, first guess at the structure, which DFT may not use (12 atoms): 18 s on 4 vCPUs (AMD EPYC).", "r²SCAN+rVV10 single point, 6 runs (12 atoms): from 8 s (49 k-points, light settings) to 19 s (32 k-points, spin-polarised) on 4 vCPUs (Intel Xeon), summing to 81 s.", "r²SCAN+rVV10 single point, 11 runs (spin-polarised): from 7 s (12 atoms, 4×4×4 k-mesh, light settings) to 35 s (24 atoms, 49 k-points, light settings) on 16 vCPUs (Intel Xeon), summing to 2.9 min.", "r²SCAN+rVV10 relaxation, 3 runs (spin-polarised): from 15 s (12 atoms, 49 k-points, 7 steps) to 33 s (12 atoms, 196 k-points, 2 steps) on 16 vCPUs (Intel Xeon), summing to 72 s.", "r²SCAN+rVV10 single point with band energies, 3 runs (12 atoms, spin-polarised): from 11 s (49 k-points, bands at 16 k-points) to 24 s (196 k-points, bands at 70 k-points) on 16 vCPUs (Intel Xeon), summing to 57 s.", "r²SCAN+rVV10+SOC single point with band energies (12 atoms, 49 k-points, bands at 16 k-points): 21 s on 16 vCPUs (Intel Xeon).", "Together these used 93 vCPU-minutes."]}}